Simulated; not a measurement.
{"formula": "Cr2RhC", "space_group": "R-3m", "property": "magnetocrystalline anisotropy and orbital moments", "method": {"name": "r²SCAN with spin–orbit coupling, in the projected form, by second variation, summed by tetrahedra", "program": "dft", "known_error": "On 20 ferromagnetic metals in our tests, given their measured structures and orders, it had the measured easy direction for 16 and the anisotropy constant within a factor of two for 10, but another order can reverse its sign. r²SCAN has no unique form for spins that can tilt. On 60 random magnets with small cells, in the DFT code but with smearing, older PAW data and coarser k-meshes, the spin–orbit part in its multicollinear form, which we trust less, differed from the projected form's by a median of 21%, and had the other sign for 6. In the projected form, second variation came within 10% of self-consistent runs for 56 of the 58 of those that had both."}, "notes": ["The anisotropy is for 0 K, and includes the dipolar energy. We haven't tested the orbital moments against measurements.", "The remaining notes are on the crystal's structure and ground state.", "r²SCAN puts the magnetic metals Cr, Fe and Co too low in energy beside many of their compounds, so one that has been made can seem unstable, most of all where that element is among its competing phases.", "r²SCAN can give a metal moments that are too large, or that the real one lacks, and can choose the wrong order."], "caution": "The crystal's structure or ground state is in some doubt; see the notes after the results.", "structure": {"cell": {"a": 2.795, "c": 19.771}, "sites": [["Cr", "6c", 0, 0, 0.2255], ["Rh", "3a", 0, 0, 0], ["C", "3b", 0, 0, 0.5]], "relaxed_in": "r²SCAN", "starting_structure": "a calculated one from the Alexandria database"}, "values": {"anisotropy_constant_MJ_per_m3": 1.09, "anisotropy_energy_meV_per_magnetic_atom": 0.15, "easy_axis": "[2 4 −3]", "hard_axis": "a", "direction_is_clear_of_the_k_point_error": true, "orbital_moments_μB": {"spins along [2 4 −3]": {"Cr": -0.012}, "spins along [0.50 1 0.02]": {"Cr": -0.006}}}, "ground_state": {"method": "r²SCAN", "program": "dft", "energy_above_hull_meV_per_atom": 77, "magnetic_order": "antiferromagnetic"}, "notes_on_the_results": {"notes": ["In the calculated order, spins are opposed in 2/3 of the Cr–Cr pairs at 2.80 Å and in 1/3 at 2.83 Å. The real crystal's pattern can be another.", "Spin–orbit coupling is added to the collinear state by second variation. In r²SCAN the spin moments within atomic spheres are Cr ±1.70 μB.", "The easiest direction is [2 4 −3]. Spins along [0.50 1 0.02] cost 0.152 meV per magnetic atom more, and along a, the hardest, 0.319. The barrier between the first two is K = 1.09 MJ/m³, to within about 0.04 from the k-points and how they are summed. The order has less symmetry than the crystal, and this is for the domain whose spins are reversed by the shortest step along [110] and kept by that along a.", "In meV per magnetic atom, the energy along [0.50 1 0.02] less that along [2 4 −3] is made of +0.093 from spin–orbit coupling in second variation with smearing, +0.010 from removing the smearing and +0.050 from the dipolar fields between the atoms (without a sample's shape). Half the change in each element's spin–orbit energy is Cr +0.012, Rh +0.081, C +0.000. That splits what two elements cause together equally between them, and would add up to the first part if second order were exact.", "Orbital moments are means over a site's atoms, projected on orthogonalised (Löwdin) atomic orbitals, in second variation, and positive where parallel to the atom's spin.", "The dipolar part is summed over the spin density of the run without spin–orbit coupling. It leaves out each atom's field on itself, taking an atom to be all the points that lie nearest to it. With touching spheres as the atoms, it would be +0.049 meV per magnetic atom, in place of +0.050.", "In its projected form, r²SCAN sees the spin density only along the direction that is being tested, so a tilt of the spins away from that direction has no exchange field.", "The finest k-mesh has 16,200 points. The directions' energies are summed on it by tetrahedra, which have no smearing but converge more slowly with the k-mesh. The density, the spin and orbital moments and the elements' shares have a Gaussian smearing of 0.1 eV. The PAW data and the cutoff, of 528 eV, are the defaults of the DFT code.", "The remaining notes are on the crystal's structure and ground state.", "In its magnetic order, a distortion shifts atoms by up to 0.06 Å, which is averaged out in the structure that is given."]}, "run_times": {"this_property": ["r²SCAN single point (8 atoms, 600 k-points, spin-polarised): 64 s on 4 vCPUs (Intel Xeon).", "NumPy and SciPy, dipolar sum over the spin density: 7 s on 4 vCPUs (Intel Xeon).", "r²SCAN single point with force-theorem magnetic anisotropy, continued from the converged state, 2 runs (8 atoms, 600 k-points, spin-polarised): 19 min (4,800-point k-mesh for the non-self-consistent bands) and 52 min (16,200-point k-mesh for the non-self-consistent bands) on 4 vCPUs (Intel Xeon).", "Together these used 4.8 vCPU-hours."]}}